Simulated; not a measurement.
{"formula": "Tl3La2CeS6", "space_group": "C2/m", "property": "magnetic ground state among collinear orders", "method": {"name": "r²SCAN+rVV10", "program": "dft", "known_error": "On compounds of Ce, Yb and the actinides in our tests, it told rightly whether a magnet has a net moment or is an antiferromagnet in 29 of 41, and gave moments to 30 of 43 that have no magnetic order. Its competing phases and elements may have used any of our builds. Put on one zero, their energies agreed within 0.13 meV per atom in nine of ten, but about one magnetic run in fifty ended in another state."}, "notes": ["The moments are spins alone, and a site's is that within a sphere whose radius is about 0.4 of its atom's shortest bond.", "The values with spin–orbit coupling rest on a further run, with no atom moved and the spins started along c. All the others leave it out. A small change in Ce's spin doesn't show that the coupling matters little.", "r²SCAN leaves the 4f electron of trivalent Ce at the Fermi level, which can make an insulator a metal. A partly filled 4f shell has several states in r²SCAN, and a calculation can end in one that is up to 0.1 eV per atom above the lowest.", "The moment on Ce is the spin alone, without the orbital moment, which opposes the spin and is usually larger."], "caution": "Some of these results are doubtful; see the notes after them.", "values": {"magnetic_order": "ferromagnetic", "kind_of_order_is_decided_in_this_method": false, "net_moment_μB_per_formula_unit": 1.0, "magnetisation_T": 0.034, "site_moments_μB": {"Ce": 0.99}, "with_spin_orbit": {"sizes_of_spin_moments_μB": {"Ce": 0.98}, "net_spin_moment_μB_per_formula_unit": 0.99}, "without_it_on_the_same_k_points": {"sizes_of_spin_moments_μB": {"Ce": 0.99}, "net_spin_moment_μB_per_formula_unit": 1.0}, "list_of_orders": [{"order": "spins opposed in 2/3 of the Ce–Ce pairs at 7.34 Å and all at 7.76 Å", "energy_meV_per_magnetic_atom": -203}, {"order": "parallel spins", "energy_meV_per_magnetic_atom": 0}, {"order": "spins opposed in 2/3 of the Ce–Ce pairs at 7.34 Å and none at 7.76 Å", "energy_meV_per_magnetic_atom": 0.7}, {"order": "spins opposed in none of the Ce–Ce pairs at 7.34 Å and all at 7.76 Å", "energy_meV_per_magnetic_atom": 71}]}, "structure": {"cell": {"a": 7.336, "b": 12.706, "c": 7.76, "beta": 108.37}, "sites": [["Tl", "2a", 0, 0, 0], ["Tl", "4g", 0, 0.3334, 0], ["La", "4h", 0, 0.1667, 0.5], ["Ce", "2d", 0, 0.5, 0.5], ["S", "4i", 0.2393, 0, 0.7084], ["S", "8j", 0.2342, 0.3349, 0.7074]], "relaxed_in": "r²SCAN+rVV10", "starting_structure": "a calculated one from the Alexandria database"}, "ground_state": {"method": "r²SCAN+rVV10", "program": "dft", "energy_above_hull_meV_per_atom": 6}, "notes_on_the_results": {"notes": ["By their coarse meshes of k-points, the list's energies can be several meV off.", "The magnetic order is undecided, since the states that were compared may fill their orbitals differently. The values are for the one that ends lowest.", "This is the lowest state found from seven collinear starts. The list's distances and energies, per Ce, are from rougher runs with fewer k-points, on the structure relaxed from parallel spins. With the two compared states relaxed and with the full k-points, the best other state lies 1.0 meV per Ce higher. The list leaves out further states, from +72 up.", "The rougher runs and the final ones disagree by far more than their k-points explain, so they probably reached different fillings of the orbitals. So the differences from parallel spins in the list aren't couplings of the spins, and the order is in doubt.", "Beside the open 4f shell of trivalent Ce, the gap in r²SCAN+rVV10 usually opens at the 4f levels, and one of this size was typically a third of HSE06's in our tests."]}}